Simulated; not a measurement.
{"formula": "CaAg2F12", "space_group": "P-4m2", "property": "refractive index and optical absorption", "method": {"name": "r²SCAN+rVV10 by independent particles, moved to HSE06's gap, without excitons, local fields, phonons or spin–orbit coupling", "program": "dft", "known_error": "In our tests on 54 crystals with direct gaps over 1.2 eV, it missed the refractive index measured below the gap by 3% on average, while Abbe numbers were about a quarter too high, and absorption near the edge was often only half the measured."}, "notes": ["If this gap lies between the filled and the empty d levels of Ag, excitations within that shell can absorb light far below it.", "The onsets share the error of HSE06's gap. In our one test on a compound with trivalent Cu, Ag or Au, the mixed-valent AgO, HSE06's gap was a few tenths of an eV narrower than the measured one, though it often overstates other metals' gaps between d levels.", "The remaining notes are on the crystal's structure and ground state.", "In our tests on oxides and fluorides of Cu or Ag that is beyond divalent, the gap in r²SCAN+rVV10 was typically 45 to 65% narrower than HSE06's, which may itself be too wide."], "caution": "Some of these results are doubtful; see the notes after them.", "structure": {"cell": {"a": 5.955, "c": 6.345}, "sites": [["Ag", "2g", 0, 0.5, 0.242], ["Ca", "1a", 0, 0, 0], ["F", "2g", 0, 0.5, 0.5366], ["F", "2g", 0, 0.5, 0.9432], ["F", "8l", 0.2092, 0.2594, 0.2301]], "relaxed_in": "r²SCAN+rVV10", "starting_structure": "a guess, made by putting other elements into another crystal's structure, and relaxing or resizing it with learned potentials"}, "values": {"refractive_index_at_long_wavelengths": 1.94, "electronic_permittivity": 3.77, "refractive_index_at_589_nm": 2.08, "refractive_index_at_589_nm_by_polarisation": {"across c": 2.09, "along c": 2.06}, "birefringence_at_long_wavelengths": 0.008, "birefringence_at_589_nm": 0.033, "abbe_number": 8.2, "onset_of_direct_absorption_at_1_per_μm_eV": 3.09, "onset_above_band_gap_eV": 0.18, "onset_of_direct_absorption_at_10_per_μm_eV": 3.31, "direct_absorption_at_589_nm_per_μm": 0, "efficiency_of_an_ideal_solar_cell_0.5_μm_thick_by_direct_absorption_percent": 3.8}, "ground_state": {"method": "r²SCAN+rVV10", "program": "dft", "energy_above_hull_meV_per_atom": 55, "magnetic_order": "none"}, "notes_on_the_results": {"notes": ["Every transition is moved up by 1.54 eV, which makes the least direct gap 2.93 eV, as in HSE06. The band gap in HSE06 is 2.91 eV, and without phonons nothing is absorbed between the two.", "The transition across r²SCAN+rVV10's least direct gap, at M, is forbidden or nearly so: its Kane energy 2|p|²/m is under 0.01 eV. The first transition at that point whose mean Kane energy is 1 eV or more lies 2.55 eV higher.", "Some polarisation reaches 1 per μm at 3.06 eV, and at 3.20 eV all of them do, a spread of 0.14 eV. By axis, it is first reached at 3.06 eV across c and 3.20 eV along c.", "Up to 10 eV, the mean ε₂, smoothed, has peaks of 6.8 at 4.5 eV and 8.2 at 6.0 eV.", "Sunlight (AM1.5G) offers 2.4 mA/cm² above the band gap of 2.91 eV, of which a film 500 nm thick on a mirror, with no reflection at its front, absorbs 1.6. With only the radiative loss of a perfect absorber with that gap, a film's efficiency would be 3.8%. That is as uncertain as the absorption near the edge.", "The shift exceeds the gap that it corrects, so the strength of the absorption near the edge is uncertain. Local fields would lower the index and the absorption most for light polarised perpendicular to its layers. In our tests on four layered semiconductors, that index less the one within the layers was 0.2 to 0.6 too high, so a large birefringence may be half the real one, and a small one many times too small or of the wrong sign.", "In hindsight, the test on AgO probably shows no error of HSE06's."]}, "run_times": {"this_property": ["HSE06 single point with band energies (15 atoms, 5×5×5 k-mesh, bands at 6 k-points): 66 s on 16 vCPUs (AMD EPYC).", "r²SCAN+rVV10 single point with independent-particle optics, 2 runs (15 atoms, 5×5×5 k-mesh): 35 s (1 k-point for the optics, 25 empty bands) and 3.2 min (53 empty bands) on 4 vCPUs (AMD EPYC).", "Together these used 33 vCPU-minutes."]}}